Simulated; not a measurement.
{"material": "amorphous Zn₅₉Ga₂₇In₁₄ oxide", "family": "amorphous oxide semiconductors", "design": {"base": "Zn", "second": "Ga", "second_percent": 27, "third": "In", "third_percent": 14, "fourth": null, "fourth_percent": 0}, "nominal_atomic_percent": {"Ga": 12.24, "In": 6.35, "O": 54.65, "Zn": 26.76}, "method": "The learned potential PET-MAD-S 1.6 cooled 6 melts of about 97 atoms (starting temperature 3000 to 3400 K) at 66 to 74 K/ps, with its pressure corrected to DFT's, to 45% of their starting temperature, and then to 300 K in a few ps. r²SCAN+rVV10 then relaxed each glass's atoms and volume at 0 K. Springs kept the hot anions from pairing. So fast a quench leaves more disorder than a real glass has, and the composition may really crystallise or unmix. VASP then calculated the cells in r²SCAN+rVV10 at one k-point, without spin. A cell counts as relaxed if no force is over 0.15 eV/Å. A learned potential proposes how the ions follow a strain or a field, and directions in which it slides are pinned. That can leave one cell's modulus a fifth too high. The moduli are Voigt's averages, an upper bound. Neighbours are counted within 1.32 times the cation's usual distance to its three nearest anions, and their means are over the cations. The mean bond length averages each kind of bond's median. The formation energy is from the elements' crystals and molecules, whose runs had their own cutoff and k-meshes, with no correction. The electrons' responses are plain r²SCAN's. ε∞ is from our DFT code, by perturbation theory on a 3×3×3 mesh, with the cells as VASP had relaxed them. The ions' part of κ is VASP's, with Born charges from a finite field at one k-point. The spectrum is VASP's, of independent electrons on a 3×3×3 mesh, with the empty bands raised by HSE06's shift. Tauc's line is fitted where α is 30,000 to 200,000 per cm, and no gap is given where it ends well below the cells' lowest transitions. The index is at 633 nm, from our DFT code's ε∞, with that spectrum's dispersion.", "check_against_measurements": {"summary": "Against measurements on dense films and bulk glasses of oxides and oxynitrides, this method's mean error, and its root-mean-square error in a change, were: density 1% low and 5% (45 cases); Young's modulus 18% low and 21% (29 cases); index 1% high and 3% (34 cases); dielectric constant κ 3% low and 37% (76 cases); Tauc gap 13% low and 23% (31 cases, and 1 with no value). Over amorphous materials of all sorts, they were 1% high and 2% for 50 bond lengths, and 1% high and 13% for 53 coordination numbers. No formation energy or thermal conductivity was compared. Those cases had ε∞ from VASP's finite field at one k-point, so the index and κ with our DFT code's ε∞ haven't been compared with measurements.", "properties": {"density": {"bar": "met", "least_change_taken_as_resolved": "12%"}, "Young's modulus": {"bar": "missed, with an error in a change of 21% (23% among films), against a bar of 11% and 64% for predicting no change", "least_change_taken_as_resolved": "26%"}, "refractive index": {"bar": "missed, with an error in a change of 4.1% among films, against a bar of 3.5% and 19% for predicting no change", "least_change_taken_as_resolved": "7%"}, "dielectric constant κ": {"bar": "missed, with an error in a change of 37% (45% among films), against a bar of 15% and 90% for predicting no change", "least_change_taken_as_resolved": "57%"}, "mean bond length": {"bar": "missed, with an error in a change of 2.7% among films, against a bar of 2% and 22% for predicting no change", "least_change_taken_as_resolved": "4%"}, "mean coordination number": {"bar": "missed, with an error in a change of 13% (15% among films), against a bar of 10% and 69% for predicting no change", "least_change_taken_as_resolved": "17%"}}}, "density_g_per_cm3": {"mean": 5.678, "standard_error": 0.012, "cells": 6}, "youngs_modulus_gpa": {"mean": 94.689, "standard_error": 3.809, "cells": 6}, "refractive_index": {"mean": 2.077, "standard_error": 0.002, "cells": 4}, "static_dielectric_constant": {"mean": 14.434, "standard_error": 0.164, "cells": 4}, "mean_coordination": {"mean": 4.42, "standard_error": 0.019, "cells": 6}, "mean_bond_length_angstrom": {"mean": 1.982, "standard_error": 0.004, "cells": 6}, "formation_energy_ev_per_atom": {"mean": -1.717, "standard_error": 0.005, "cells": 6}, "reuss_lower_bound_on_youngs_modulus_gpa": 83.608, "neighbours": {"Ga": {"O": {"number": 4.366, "median_distance_angstrom": 1.875}}, "In": {"O": {"number": 5.351, "median_distance_angstrom": 2.142}}, "O": {"Ga": {"number": 0.975, "median_distance_angstrom": 1.875}, "In": {"number": 0.623, "median_distance_angstrom": 2.142}, "Zn": {"number": 2.072, "median_distance_angstrom": 1.983}}, "Zn": {"O": {"number": 4.224, "median_distance_angstrom": 1.983}}}, "notes_on_the_results": {"remarks": ["HSE06's highest filled and lowest empty levels at Γ, which may be a defect's, lie 2.56, 2.39, 2.43, 2.51 eV apart in the cells. It puts the six levels on each side of the gap 1.26 eV further apart, on average, than r²SCAN does.", "No Tauc gap is given, since the fitted line ends below the cells' lowest transitions.", "The cells' own indices are 2.078, 2.082, 2.072, 2.076, and those cells' mean density is 5.672 g/cm³."]}, "run_times": ["r²SCAN response to a field in our DFT code, 4 runs (97 atoms): 25 to 27 s each on one H100."]}